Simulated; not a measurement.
{"formula": "Mg2Ga4Al", "space_group": "I4/mmm", "property": "electric field gradients and quadrupole couplings", "method": {"name": "r²SCAN", "program": "dft", "known_error": "In our tests on 74 crystals, 83 quadrupole couplings of various elements lay typically 10% from the measured ones, and within 25% four times in five, though small ones can be far off."}, "notes": ["The gradients are for atoms at rest. Vzz is the tensor's principal value of largest size. A coupling is the size of eQVzz/h, for the isotope's tabulated quadrupole moment Q (Stone, IAEA, INDC(NDS)-0833, 2021)."], "caution": "Some of these results are doubtful; see the notes after them.", "values": {"sites": {"Mg": {"Vzz_1e21_V_per_m2": -0.15, "asymmetry": 0.36, "isotope": "25Mg", "quadrupole_coupling_size_MHz": 0.738, "highest_NQR_line_MHz": 0.216}, "Ga": {"Vzz_1e21_V_per_m2": 3.49, "asymmetry": 0.72, "isotope": "69Ga", "quadrupole_coupling_size_MHz": 14.4, "highest_NQR_line_MHz": 7.81}, "Al": {"Vzz_1e21_V_per_m2": 1.12, "asymmetry": 0.0, "Vzz_axis": "along c (towards a neighbouring Al)", "isotope": "27Al", "quadrupole_coupling_size_MHz": 3.98, "highest_NQR_line_MHz": 1.19}}}, "structure": {"cell": {"a": 8.644, "c": 7.005}, "sites": [["Mg", "8h", 0.2033, 0.2033, 0], ["Ga", "16n", 0, 0.2993, 0.3161], ["Al", "4e", 0, 0, 0.2089]], "relaxed_in": "r²SCAN", "starting_structure": "a calculated one, made by putting other elements into a structure from the Materials Project or the Crystallography Open Database and relaxing it with the learned potential PET-OMat"}, "ground_state": {"method": "r²SCAN", "program": "dft", "energy_above_hull_meV_per_atom": 19, "magnetic_order": "none"}, "notes_on_the_results": {"notes": ["By Löwdin's projections, Al's p orbital along the axis of Vzz holds 0.77 electrons, and the two across it 0.87 each on average. These counts move charge from anions to cations, so they compare only between sites with like neighbours, and to about 0.03 electron. In our tests an imbalance of under 0.2 electron followed the gradient poorly.", "At Mg and Ga, a coarser mesh of k-points may change the gradient by up to a quarter, or by 0.04 × 10²¹ V/m² where it is small."]}, "run_times": {"this_property": ["r²SCAN single point with electric field gradients (14 atoms, 9×9×9 k-mesh): 11 s on 16 vCPUs (AMD EPYC).", "r²SCAN single point with electric field gradients (14 atoms, 7×7×7 k-mesh): 15 s on 4 vCPUs (AMD EPYC).", "r²SCAN single point (14 atoms, 7×7×7 k-mesh): 28 s on 4 vCPUs (AMD EPYC).", "Together these used 5.8 vCPU-minutes."]}}